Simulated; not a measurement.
{"formula": "Ag2GaAl2", "space_group": "R-3m", "property": "orbital make-up of the electronic states", "method": {"name": "r²SCAN, with Löwdin's projections of the states", "program": "our DFT code", "known_error": "In our tests on 61 crystals, our DFT code and VASP agreed within 0.05 eV on a centre and 1 point on a share nine times in ten, but another choice of orbitals often changes a share by 10 to 60% of itself, and typically moves a centre by 0.1 eV, or by 0.3 for an early metal's d and 0.7 for a metal's p."}, "notes": ["Our DFT code projects the states on free atoms' orbitals, made orthogonal by Löwdin's method, and our own script averages over energy, so counts and shares are approximate.", "A shell's centre is the mean energy of the middle 80% of its filled states, over all its element's atoms, and its marks are the means around their 10% and 90% points. Its count includes its share of the bonds, so a formally empty shell has one too.", "Energies are from the Fermi level, and states are counted down to −12 eV, or −17 for Ga 4s, Ga 4p and Al 3p. A shell may have gaps between its marks, so its centre is a mean and needn't be a level. Weight in a distant band can pull a mark far out, and the centre too.", "Densities of states are of both spins, and are converged to about 5%, except beside narrow peaks and in dips. Those at the Fermi level are averaged over about 0.1 eV, so beside a steep edge they take in its tail.", "The rest of the states lies in shells that aren't named, such as most elements' outer s, or in no orbital, as between the atoms. Most metals' empty p shells aren't projected on, so their neighbours' counts and shares take in part of that weight."], "values": {"filled_shells": {"Ag 4d": {"electrons_per_atom": 9.8, "centre_eV": -5.38, "lower_mark_eV": -6.6, "upper_mark_eV": -4.0}, "Ga 4s": {"electrons_per_atom": 1.1, "centre_eV": -5.86, "lower_mark_eV": -10.7, "upper_mark_eV": -1.4}, "Ga 4p": {"electrons_per_atom": 2.0, "centre_eV": -4.57, "lower_mark_eV": -9.5, "upper_mark_eV": -0.8}, "Al 3p": {"electrons_per_atom": 2.2, "centre_eV": -4.38, "lower_mark_eV": -8.7, "upper_mark_eV": -0.8}}, "states_at_the_fermi_level_per_eV_per_atom": 0.25, "mean_states_per_eV_per_atom_in_ranges_from_the_fermi_level": {"−1.5 to 0 eV": 0.3, "−0.3 to 0 eV": 0.26, "0 to 0.3 eV": 0.27, "0 to 1.5 eV": 0.3}, "shares_at_the_fermi_level_percent": {"Al 3p": 38, "Ga 4p": 17, "Ga 4s": 6, "Ag 4d": 6, "the rest": 33}, "states_at_the_fermi_level_per_eV_per_atom_of_its_element": {"Ag 4d": 0.035, "Ga 4s": 0.072, "Ga 4p": 0.22, "Al 3p": 0.24}}, "structure": {"cell": {"a": 2.972, "c": 32.623}, "sites": [["Ag", "6c", 0, 0, 0.2028], ["Ga", "3a", 0, 0, 0], ["Al", "6c", 0, 0, 0.3991]], "relaxed_in": "r²SCAN", "starting_structure": "a calculated one from the Alexandria database"}, "ground_state": {"method": "r²SCAN", "program": "our DFT code", "energy_above_hull_meV_per_atom": 42, "magnetic_order": "none"}, "notes_on_the_results": {"notes": ["Within 1.5 eV of the Fermi level the density of states, per eV and atom and averaged over about 0.1 eV, is highest (0.39) at −1.15 eV. Within 1.5 eV of the Fermi level it is lowest (0.24) at −0.05 eV."]}, "run_times": {"this_property": ["Our DFT code, r²SCAN single point with density of states (5 atoms, 14×14×14 k-mesh, 25×25×25 k-mesh for the density of states): 24 s on 16 vCPUs (AMD EPYC)."]}}